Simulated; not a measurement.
{"formula": "Y3IrPtIn3", "space_group": "P-6", "property": "electric field gradients and quadrupole couplings", "method": {"name": "r²SCAN", "program": "dft", "known_error": "These runs use's own PAW data, which differ from the ground state's."}, "notes": ["The gradients are for atoms at rest. Vzz is the tensor's principal value of largest size. A coupling is the size of eQVzz/h, for the isotope's tabulated quadrupole moment Q (Stone, IAEA, INDC(NDS)-0833, 2021).", "Spin–orbit coupling is left out, which can move the gradients at and beside Ir, Pt and In. In our tests it moved some heavy elements' by next to nothing, and Bi's in Bi₂Se₃ by over half.", "We haven't compared a gradient at Pt with measurement, so the known error doesn't cover it."], "caution": "Some of these results are doubtful; see the notes after them.", "structure": {"cell": {"a": 7.638, "c": 3.66}, "sites": [["Y", "3j", 0.0841, 0.3257, 0], ["Ir", "1b", 0, 0, 0.5], ["Pt", "1d", "1/3", "2/3", 0.5], ["In", "3k", 0.433, 0.3322, 0.5]], "relaxed_in": "r²SCAN", "starting_structure": "a calculated one from the Open Quantum Materials Database"}, "values": {"sites": {"Y": {"Vzz_1e21_V_per_m2": 7.54, "asymmetry": 0.07}, "Ir": {"Vzz_1e21_V_per_m2": 33.3, "asymmetry": 0.0, "Vzz_axis": "along c", "isotope": "191Ir", "quadrupole_coupling_size_MHz": 658, "highest_NQR_line_MHz": 329}, "Pt": {"Vzz_1e21_V_per_m2": 30.7, "asymmetry": 0.0}, "In": {"Vzz_1e21_V_per_m2": -9.98, "asymmetry": 0.62, "isotope": "115In", "quadrupole_coupling_size_MHz": 186, "highest_NQR_line_MHz": 30.1}}}, "ground_state": {"method": "r²SCAN", "program": "dft", "energy_above_hull_meV_per_atom": 26, "magnetic_order": "none"}, "notes_on_the_results": {"notes": ["By Löwdin's projections in the DFT code, Ir's d orbitals hold 8.18 electrons, and dxy + dx²−y² − (dxz + dyz)/2 − dz² is +0.03, with z along the axis of Vzz. These counts move charge from anions to cations, so they compare only between sites with like neighbours, and to about 0.03 electron. A positive imbalance makes Vzz more positive, but uneven p orbitals, which aren't counted, often outweigh it.", "The gradient at Pt is what is left of large parts that cancel.", "The gradient at Ir is less sure than the known error says.", "At Y, Pt and In, a coarser mesh of k-points may change the gradient by up to a quarter, or by 0.04 × 10²¹ V/m² where it is small."]}, "run_times": {"this_property": ["r²SCAN single point with electric field gradients (8 atoms, 2,662 k-points): 62 s on 4 vCPUs (Intel Xeon).", "r²SCAN single point with electric field gradients on a coarser k-mesh as a check (8 atoms, 1,275 k-points): 65 s on 4 vCPUs (Intel Xeon).", "r²SCAN single point (8 atoms, 686 k-points): 46 s on 4 vCPUs (AMD EPYC).", "Together these used 12 vCPU-minutes."]}}